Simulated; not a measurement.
{"formula": "AgPdF6", "space_group": "P-1", "property": "band gap", "method": {"name": "HSE06, without phonons or spin–orbit coupling", "program": "dft", "known_error": "We have no test on such magnets, and in our tests on 44 magnetic insulators of 3d metals HSE06 missed the measured gap by 0.7 eV on average."}, "notes": ["The least direct gap is taken within one spin.", "HSE06's band edges were sought on its k-mesh, at points where the ground state's bands lie at or near their edges, and where its own levels pointed to a narrower gap. So a place that symmetry doesn't fix is usually taken from those bands, and is only rough.", "Coordinates of k are in the reciprocal axes of the conventional cell.", "The remaining notes are on the crystal's structure and ground state.", "r²SCAN can choose the wrong magnetic order, or give one to a crystal that really has none."], "values": {"band_gap_eV": 2.33, "gap_type": "indirect", "valence_top_at": "near k = (0.17, 0.14, 0.48)", "conduction_bottom_at": "zone-boundary point k = (0.5, 0, 0)", "least_direct_gap_eV": 2.37, "least_direct_gap_at": "near k = (0.23, 0.15, 0.52)", "sizes_of_the_largest_moments_within_atomic_spheres_μB": {"Ag": 0.64}}, "structure": {"cell": {"a": 4.974, "b": 5.038, "c": 10.03, "alpha": 77.06, "beta": 77.58, "gamma": 61.01}, "sites": [["Ag", "1a", 0, 0, 0], ["Ag", "1h", 0.5, 0.5, 0.5], ["Pd", "2i", 0.2019, 0.2854, 0.2497], ["F", "2i", 0.0767, 0.6718, 0.8687], ["F", "2i", 0.1378, 0.4373, 0.6328], ["F", "2i", 0.1578, 0.9506, 0.3626], ["F", "2i", 0.2608, 0.6264, 0.136], ["F", "2i", 0.4655, 0.979, 0.8659], ["F", "2i", 0.4896, 0.2316, 0.3672]], "relaxed_in": "r²SCAN", "starting_structure": "a measured one from the Crystallography Open Database"}, "ground_state": {"method": "r²SCAN", "program": "dft", "energy_above_hull_meV_per_atom": 0, "band_gap_eV": 0.61, "magnetic_order": "ferromagnetic"}, "notes_on_the_results": {"notes": ["Both edges belong to the minority spin."]}, "run_times": {"this_property": ["HSE06 single point with band energies (16 atoms, 32 k-points, bands at 5 k-points, spin-polarised): 7.2 min on 16 vCPUs (Intel Xeon)."]}}